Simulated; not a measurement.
{"formula": "Sr5Rh2Bi", "space_group": "I4/mcm", "property": "plasma frequency and Fermi velocity", "method": {"name": "r²SCAN", "program": "The DFT code and BoltzTraP2 26.3.1", "known_error": "In our tests on 28 metals, its plasma frequencies missed the measured ones by 13% in the median and were mostly too high, most of all in the magnets Fe and FeSn, at 1.7 and 2.6 times the measured."}, "notes": ["BoltzTraP2 interpolated the bands from 105 irreducible k-points. The sums over the Fermi surface are at 300 K, without spin–orbit coupling. The plasma frequency is Drude's, unscreened. All electrons are taken to have one mean free path λ, which isn't calculated. Correlations that make electrons heavier are left out."], "structure": {"cell": {"a": 8.21, "c": 15.432}, "sites": [["Sr", "4c", 0, 0, 0], ["Sr", "16l", 0.1715, 0.6715, 0.1305], ["Rh", "8h", 0.3851, 0.8851, 0], ["Bi", "4a", 0, 0, 0.25]], "relaxed_in": "r²SCAN", "starting_structure": "a calculated one, made by putting other elements into a structure from the Materials Project or the Crystallography Open Database and relaxing it with the learned potential PET-OMat"}, "values": {"plasma_frequency_eV": 2.09, "rms_fermi_velocity_1e5_m_per_s": 3.38, "resistivity_times_mean_free_path_1e-16_ohm_m2": 40.6, "lowest_plasma_frequency_eV": 1.91, "highest_plasma_frequency_eV": 2.18, "resistivity_times_mean_free_path_along_best_axis_1e-16_ohm_m2": 36.0, "resistivity_times_mean_free_path_along_worst_axis_1e-16_ohm_m2": 54.2}, "ground_state": {"method": "r²SCAN", "program": "dft", "energy_above_hull_meV_per_atom": 0, "magnetic_order": "none"}, "notes_on_the_results": {"notes": ["The plasma frequency is 2.18 eV in the ab plane and 1.91 along c, with a root mean square of 2.09. On their own k-mesh, these sums have 0.48 states per eV and atom at the Fermi level.", "The resistivity times λ is 36.0 × 10⁻¹⁶ Ω m² in the ab plane and 54.2 along c, with a harmonic mean of 40.6."]}, "run_times": {"this_property": ["r²SCAN single point with band energies, 5 runs (16 atoms, 5×5×5 k-mesh): from 7 s (bands at 20 k-points) to 2.0 min (bands at 320 k-points) on 16 vCPUs, summing to 3.6 min.", "BoltzTraP2, band interpolation and Boltzmann transport, 3 runs (16 atoms, 6 bands): from 3 s (20 irreducible k-points) to 4 s (105 irreducible k-points) on 4 vCPUs (AMD EPYC), summing to 10 s.", "Together these used 58 vCPU-minutes."]}}